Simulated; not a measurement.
{"formula": "VMoSe2S2", "space_group": "P-6m2", "property": "electric field gradients and quadrupole couplings", "method": {"name": "r²SCAN+rVV10", "program": "dft", "known_error": "In our tests on 74 crystals, none a known magnet or with a U, 83 quadrupole couplings lay typically 10% from the measured ones, but small ones can be far off, and in four salts with nearly degenerate d orbitals Fe's Mössbauer splittings were mostly 1.6 to 3 times too large."}, "notes": ["The gradients are for atoms at rest. Vzz is the tensor's principal value of largest size. A coupling is the size of eQVzz/h, for the isotope's tabulated quadrupole moment Q (Stone, IAEA, INDC(NDS)-0833, 2021).", "The gradients are those of the magnetic state, whose order, uneven filling of the orbitals or slight distortion can give a site a gradient or an asymmetry that the structure's symmetry forbids. Where it makes a site's atoms differ, the largest is given. An NQR line leaves out the hyperfine field of that order, which would split it.", "The remaining notes are on the crystal's structure and ground state.", "Without a U, r²SCAN+rVV10 can turn an insulating sulfide or selenide with moments into a metal, as r²SCAN did GaV₄S₈ in our tests, though most such metals had no gap in HSE06 either.", "r²SCAN+rVV10 can give a metal moments that are too large, or that the real one lacks, and can choose the wrong order."], "caution": "Some of these results are doubtful; see the notes after them.", "values": {"sites": {"V": {"Vzz_1e21_V_per_m2": -6.52, "asymmetry": 0.0, "Vzz_axis": "along c", "isotope": "51V", "quadrupole_coupling_size_MHz": 8.2, "highest_NQR_line_MHz": 1.76}, "Mo": {"Vzz_1e21_V_per_m2": -6.07, "asymmetry": 0.0, "isotope": "95Mo", "quadrupole_coupling_size_MHz": 3.23, "highest_NQR_line_MHz": 0.969}, "Se": {"Vzz_1e21_V_per_m2": -9.8, "asymmetry": 0.0}, "S": {"Vzz_1e21_V_per_m2": -5.18, "asymmetry": 0.0, "isotope": "33S", "quadrupole_coupling_size_MHz": 8.69, "highest_NQR_line_MHz": 4.34}}}, "structure": {"cell": {"a": 3.249, "c": 12.573}, "sites": [["V", "1a", 0, 0, 0], ["Mo", "1d", "1/3", "2/3", 0.5], ["Se", "2g", 0, 0, 0.3667], ["S", "2h", "1/3", "2/3", 0.1163]], "relaxed_in": "r²SCAN+rVV10", "starting_structure": "a calculated one, made by putting other elements into a structure from the Materials Project or the Crystallography Open Database and relaxing it with the learned potential PET-OMat"}, "ground_state": {"method": "r²SCAN+rVV10", "program": "dft", "energy_above_hull_meV_per_atom": 39, "magnetic_order": "ferromagnetic", "kind_of_order_is_decided_in_this_method": false}, "notes_on_the_results": {"notes": ["By Löwdin's projections, V's d orbitals hold 3.75 electrons, and dxy + dx²−y² − (dxz + dyz)/2 − dz² is −0.17, with z along the axis of Vzz. These counts move charge from anions to cations, so they compare only between sites with like neighbours, and to about 0.03 electron. A positive imbalance makes Vzz more positive, but uneven p orbitals, which aren't counted, often outweigh it.", "At Mo, Se and S, a coarser mesh of k-points may change the gradient by up to a quarter, or by 0.04 × 10²¹ V/m² where it is small.", "The remaining notes are on the crystal's structure and ground state.", "The crystal's relaxation moved far from the starting structure.", "The crystal's relaxation began in space group Amm2 with 6 atoms in the primitive cell, and ended within 0.03 Å of the higher symmetry of space group P-6m2.", "The magnetic order is undecided, since the lowest states are too close to rank with confidence."]}, "run_times": {"this_property": ["r²SCAN+rVV10 single point with electric field gradients, 2 runs (6 atoms, spin-polarised): 58 s (1,728 k-points) and 3.3 min (3,780 k-points) on 16 vCPUs (AMD EPYC).", "r²SCAN+rVV10 single point (6 atoms, 756 k-points, spin-polarised): 45 s on 16 vCPUs (AMD EPYC).", "Together these used 80 vCPU-minutes."]}}